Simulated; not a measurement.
{"material": "amorphous Ti₀.₇Al₀.₃O₁.₈₅ on SiGe₃", "family": "amorphous insulators on silicon, germanium and other cubic channels", "design": {"channel": "SiGe3", "host": "Ti", "guest": "Al", "share": 0.3, "nitrogen": 0}, "what": "one cell of amorphous Ti₀.₇Al₀.₃O₁.₈₅", "formula": "Al12Ti28O74", "method": "Quenched from the melt with the learned potential PET-MAD, which also gave the vibrations, and relaxed with its cell in r²SCAN (our DFT code). The gap with vibrations is from one snapshot, so its difference from the gap at rest is noisy. A gap is at Γ. It passes over one filled level for every 20 anions, and up to as many empty ones that are spread over fewer than ten atoms. The number of empty levels that are passed over is 2 in r²SCAN, 2 in HSE06, and in dielectric-dependent PBE0 2 at rest and 0 in the snapshot. So those four gaps may not all end on the same level. With no empty level passed over in each, and the same filled ones, the gaps would be 3.21, 4.48, 5.43 and 5.09 eV. Our DFT code is version 0.2.0, and VASP is version 6.6.1, in our patched build r10. PET-MAD gives forces in two ways, as the gradient of its energy and by a quicker direct prediction, which needn't agree with it. This cell was quenched with the gradient, and the glasses in the method's own check against measurements with the direct forces. The optical permittivity is from r²SCAN in VASP.", "check_against_measurements": {"summary": "This method failed its check, against internal photoemission from one group on 12 channels and photoemission from seven groups on silicon. Between channels, a change in the insulator's conduction edge over the channel's valence edge was 0.68 eV off (root mean square), where 0.5 was allowed and predicting no change gives 0.70. A change of insulator was 0.69 eV off for electrons, against 0.64, and 0.87 for holes, against 0.92. Without silica, both were about twice as far off as predicting no change. Against internal photoemission, the conduction edges of insulators other than silica lay 0.5 eV too low on silicon, on average, and 0.5 eV too high on germanium. Barriers for holes were 0.7 eV too high on average, and Al₂O₃'s and HfO₂'s on silicon 0.9 to 2.3 eV too high. Nine of the alloy channels weren't compared, SiGe among them. The channel's gap, which the barrier for electrons subtracts, is unchecked, as are the density, the permittivity and the bonds.", "properties": {}}, "caveats": ["By our own rule, a cell is partly crystallised if its cations' strongest Bragg peak is over half a perfect crystal's. Glassy ones have 0.15 to 0.4 of it, and some lie between.", "The hybrid's gaps of these glasses can miss those of real films by about 2 eV either way. Silica's is 9.9 eV against a measured 8.9 (Afanas'ev and Stesmans, 2000)."], "quench_ps": 13.8, "partly_crystallised": false, "density_g_cm3": 2.964, "optical_permittivity_zz": 3.735, "gap_ev": {"r2scan": 3.447, "hse06": 4.682, "dielectric_dependent_pbe0": 5.628, "dielectric_dependent_pbe0_with_vibrations": 5.085}, "cations": {"Al": {"anions_around": 4.25, "median_bond_angstrom": 1.785}, "Ti": {"anions_around": 4.893, "median_bond_angstrom": 1.874}}, "largest_force_left_ev_angstrom": 0.055, "structure_from_learned_potential": {"lattice_angstrom": [[11.719, 0.0, 0.0], [0.0, 11.719, 0.0], [0.0, 0.0, 11.719]], "sites_fractional": [["O", 0.5598, 0.9933, 0.5337], ["O", 0.6813, 0.1936, 0.5467], ["O", 0.1559, 0.082, 0.5157], ["O", 0.5069, 0.6246, 0.9639], ["Ti", 0.6968, 0.0459, 0.4849], ["Ti", 0.8175, 0.9764, 0.2196], ["Al", 0.1974, 0.3508, 0.7267], ["Ti", 0.8043, 0.2872, 0.6226], ["O", 0.2148, 0.3624, 0.5778], ["O", 0.0318, 0.2379, 0.3988], ["O", 0.5163, 0.7579, 0.6353], ["Ti", 0.9354, 0.8368, 0.4484], ["O", 0.7159, 0.0119, 0.3393], ["O", 0.8631, 0.6143, 0.121], ["O", 0.9787, 0.2295, 0.8676], ["Ti", 0.8213, 0.9768, 0.732], ["Al", 0.3126, 0.5496, 0.2813], ["O", 0.304, 0.5602, 0.66], ["O", 0.6948, 0.9609, 0.8403], ["Al", 0.3129, 0.181, 0.0672], ["O", 0.9371, 0.9544, 0.3575], ["Ti", 0.4074, 0.9279, 0.001], ["O", 0.3383, 0.896, 0.5129], ["Ti", 0.6015, 0.5397, 0.8882], ["O", 0.2563, 0.5135, 0.4238], ["O", 0.4485, 0.3405, 0.595], ["Ti", 0.062, 0.8902, 0.2428], ["O", 0.4814, 0.5519, 0.5137], ["O", 0.2233, 0.2723, 0.9836], ["O", 0.1489, 0.2093, 0.7065], ["O", 0.8727, 0.3636, 0.264], ["O", 0.2378, 0.2543, 0.3994], ["O", 0.9758, 0.0173, 0.7462], ["Ti", 0.1276, 0.6224, 0.4072], ["O", 0.9368, 0.8664, 0.1508], ["O", 0.9244, 0.6431, 0.8963], ["O", 0.2698, 0.6993, 0.3433], ["O", 0.2844, 0.1974, 0.2099], ["O", 0.7843, 0.1369, 0.7748], ["Ti", 0.0566, 0.8681, 0.7306], ["Ti", 0.1245, 0.2353, 0.5231], ["Ti", 0.0476, 0.2958, 0.0061], ["O", 0.4775, 0.2037, 0.4089], ["Ti", 0.8606, 0.4628, 0.3802], ["O", 0.9483, 0.2251, 0.617], ["O", 0.7975, 0.9709, 0.5771], ["O", 0.6734, 0.2277, 0.9407], ["O", 0.313, 0.0412, 0.0335], ["Ti", 0.5056, 0.7159, 0.0972], ["O", 0.8003, 0.7723, 0.3882], ["Ti", 0.5931, 0.3209, 0.0414], ["Ti", 0.1259, 0.1862, 0.2807], ["Ti", 0.4976, 0.1939, 0.5628], ["O", 0.8712, 0.1163, 0.1966], ["O", 0.629, 0.6779, 0.181], ["O", 0.3836, 0.642, 0.1729], ["O", 0.0545, 0.4402, 0.0193], ["Ti", 0.4862, 0.8517, 0.5172], ["Al", 0.0137, 0.1625, 0.7398], ["O", 0.7882, 0.3538, 0.7602], ["Ti", 0.2641, 0.008, 0.5936], ["Ti", 0.9297, 0.7138, 0.0303], ["O", 0.1801, 0.833, 0.1659], ["Al", 0.8233, 0.2569, 0.8739], ["O", 0.7891, 0.7862, 0.9694], ["O", 0.1911, 0.9413, 0.7143], ["O", 0.6952, 0.6272, 0.5273], ["Ti", 0.3444, 0.38, 0.9526], ["O", 0.8657, 0.8275, 0.7511], ["O", 0.8666, 0.299, 0.0202], ["O", 0.314, 0.8273, 0.9325], ["Ti", 0.5698, 0.6102, 0.6196], ["Al", 0.6878, 0.8937, 0.9788], ["O", 0.4355, 0.2764, 0.0596], ["O", 0.0572, 0.2406, 0.1494], ["Al", 0.1581, 0.5912, 0.6939], ["O", 0.0511, 0.771, 0.3606], ["O", 0.2799, 0.5036, 0.9998], ["O", 0.1191, 0.4681, 0.7658], ["O", 0.5517, 0.8372, 0.9963], ["Ti", 0.6155, 0.1125, 0.8424], ["Al", 0.4831, 0.3546, 0.7483], ["Ti", 0.6796, 0.6833, 0.3841], ["Al", 0.151, 0.5376, 0.0774], ["Al", 0.3036, 0.7703, 0.2178], ["Ti", 0.8267, 0.259, 0.1648], ["O", 0.1116, 0.6315, 0.5544], ["O", 0.6649, 0.4738, 0.0422], ["O", 0.668, 0.2752, 0.1664], ["O", 0.1758, 0.5345, 0.2209], ["Al", 0.8116, 0.7165, 0.8354], ["O", 0.3778, 0.1111, 0.6148], ["O", 0.547, 0.2123, 0.7391], ["Ti", 0.3679, 0.2752, 0.3207], ["O", 0.7235, 0.9684, 0.1016], ["O", 0.6908, 0.6371, 0.8037], ["O", 0.5518, 0.7761, 0.3983], ["O", 0.0138, 0.8474, 0.5843], ["O", 0.0578, 0.8674, 0.9077], ["Al", 0.728, 0.5644, 0.1552], ["O", 0.5119, 0.3928, 0.9049], ["O", 0.1401, 0.72, 0.7736], ["O", 0.3958, 0.4188, 0.2816], ["O", 0.7363, 0.5428, 0.3083], ["Ti", 0.3412, 0.4725, 0.5463], ["O", 0.1, 0.6722, 0.0304], ["O", 0.8177, 0.3967, 0.5151], ["Ti", 0.1669, 0.7699, 0.9239], ["O", 0.507, 0.0457, 0.9214], ["O", 0.5483, 0.4945, 0.7332], ["O", 0.9868, 0.543, 0.3863], ["O", 0.1183, 0.0374, 0.2638], ["O", 0.3345, 0.3524, 0.7953], ["O", 0.4138, 0.8504, 0.1496]]}, "structure_after_r2scan": {"lattice_angstrom": [[11.455, -0.107, -0.234], [-0.107, 11.78, -0.108], [-0.234, -0.108, 11.832]], "sites_fractional": [["O", 0.5548, 0.9813, 0.5287], ["O", 0.6743, 0.1864, 0.546], ["O", 0.1458, 0.0743, 0.514], ["O", 0.5031, 0.6193, 0.9564], ["Ti", 0.6916, 0.0379, 0.483], ["Ti", 0.8144, 0.978, 0.2232], ["Al", 0.1903, 0.3583, 0.7188], ["Ti", 0.7987, 0.2877, 0.614], ["O", 0.2119, 0.3657, 0.5727], ["O", 0.0305, 0.2431, 0.3953], ["O", 0.5204, 0.7585, 0.6424], ["Ti", 0.9422, 0.838, 0.4493], ["O", 0.7096, 0.0023, 0.3384], ["O", 0.8671, 0.6161, 0.1288], ["O", 0.9787, 0.2348, 0.857], ["Ti", 0.817, 0.9736, 0.7337], ["Al", 0.3165, 0.5514, 0.2845], ["O", 0.307, 0.563, 0.6626], ["O", 0.6904, 0.9558, 0.8396], ["Al", 0.3122, 0.1849, 0.0683], ["O", 0.9385, 0.9549, 0.3594], ["Ti", 0.4088, 0.9292, 0.0095], ["O", 0.3298, 0.8833, 0.5151], ["Ti", 0.6023, 0.5362, 0.8894], ["O", 0.2559, 0.5175, 0.4257], ["O", 0.4461, 0.3388, 0.5938], ["Ti", 0.0647, 0.8965, 0.248], ["O", 0.4893, 0.5527, 0.5233], ["O", 0.22, 0.2703, 0.9805], ["O", 0.1449, 0.215, 0.6971], ["O", 0.8739, 0.3767, 0.2554], ["O", 0.2431, 0.2459, 0.4024], ["O", 0.9755, 0.0187, 0.7495], ["Ti", 0.1318, 0.629, 0.408], ["O", 0.937, 0.8663, 0.1529], ["O", 0.9267, 0.6455, 0.9041], ["O", 0.2799, 0.6981, 0.3438], ["O", 0.2773, 0.2175, 0.2048], ["O", 0.7789, 0.1298, 0.7749], ["Ti", 0.0599, 0.8736, 0.7356], ["Ti", 0.1289, 0.2307, 0.5186], ["Ti", 0.0447, 0.2985, 0.9989], ["O", 0.4809, 0.202, 0.4057], ["Ti", 0.8599, 0.4644, 0.3786], ["O", 0.9359, 0.216, 0.6106], ["O", 0.7936, 0.9678, 0.5783], ["O", 0.6708, 0.2244, 0.9334], ["O", 0.3178, 0.0431, 0.0479], ["Ti", 0.5029, 0.714, 0.0894], ["O", 0.8029, 0.7673, 0.3984], ["Ti", 0.5995, 0.3174, 0.0395], ["Ti", 0.1219, 0.1957, 0.2766], ["Ti", 0.4948, 0.1944, 0.5607], ["O", 0.8718, 0.1182, 0.2119], ["O", 0.6317, 0.6798, 0.1662], ["O", 0.3829, 0.6419, 0.1711], ["O", 0.0531, 0.4424, 0.0095], ["Ti", 0.4806, 0.8389, 0.519], ["Al", 0.0102, 0.1629, 0.7325], ["O", 0.782, 0.3488, 0.753], ["Ti", 0.2582, 0.9998, 0.5897], ["Ti", 0.9306, 0.7158, 0.0398], ["O", 0.1863, 0.8406, 0.1808], ["Al", 0.8191, 0.2542, 0.8654], ["O", 0.7903, 0.7867, 0.9704], ["O", 0.1971, 0.9489, 0.7205], ["O", 0.7071, 0.6278, 0.5455], ["Ti", 0.3444, 0.3784, 0.949], ["O", 0.867, 0.8261, 0.7533], ["O", 0.8666, 0.293, 0.0114], ["O", 0.3127, 0.823, 0.9428], ["Ti", 0.5799, 0.6136, 0.6357], ["Al", 0.6876, 0.8929, 0.9769], ["O", 0.4377, 0.2788, 0.0581], ["O", 0.042, 0.2496, 0.1465], ["Al", 0.1587, 0.597, 0.6896], ["O", 0.0589, 0.7772, 0.3633], ["O", 0.2813, 0.5011, 0.9964], ["O", 0.1116, 0.4747, 0.7531], ["O", 0.549, 0.8359, 0.9931], ["Ti", 0.6091, 0.1065, 0.8388], ["Al", 0.48, 0.3506, 0.748], ["Ti", 0.6798, 0.6754, 0.4037], ["Al", 0.1546, 0.5374, 0.0756], ["Al", 0.3125, 0.7711, 0.2216], ["Ti", 0.8466, 0.2587, 0.1609], ["O", 0.1167, 0.6436, 0.5525], ["O", 0.6678, 0.4725, 0.0442], ["O", 0.6819, 0.2687, 0.1581], ["O", 0.1791, 0.5259, 0.2176], ["Al", 0.814, 0.7179, 0.8376], ["O", 0.373, 0.1071, 0.6029], ["O", 0.5397, 0.2084, 0.7366], ["Ti", 0.3712, 0.2798, 0.3235], ["O", 0.724, 0.9728, 0.098], ["O", 0.689, 0.6361, 0.8004], ["O", 0.5486, 0.7637, 0.4023], ["O", 0.0178, 0.853, 0.5878], ["O", 0.0629, 0.8698, 0.9091], ["Al", 0.7287, 0.5657, 0.159], ["O", 0.514, 0.3883, 0.9028], ["O", 0.1385, 0.723, 0.7719], ["O", 0.4039, 0.4245, 0.2968], ["O", 0.7298, 0.5456, 0.3118], ["Ti", 0.3443, 0.4771, 0.5484], ["O", 0.1056, 0.6751, 0.0397], ["O", 0.8157, 0.3942, 0.5068], ["Ti", 0.1639, 0.7641, 0.9247], ["O", 0.502, 0.0436, 0.9205], ["O", 0.545, 0.4909, 0.7367], ["O", 0.987, 0.5493, 0.3866], ["O", 0.1169, 0.0483, 0.2601], ["O", 0.3294, 0.3535, 0.7925], ["O", 0.4229, 0.8506, 0.1537]]}, "run_times": ["r²SCAN and HSE06 on the channel's crystal in our DFT code (8 atoms): 227 s on 16 vCPUs (AMD EPYC).", "melt and quench of the insulator on the channel with PET-MAD, 10 runs (235 atoms): 754 to 1,261 s each on 16 vCPUs (Intel Xeon).", "r²SCAN relaxation of the stack in our DFT code, 10 runs (235 atoms): 223 to 607 s each on 16 vCPUs (Intel Xeon).", "melt, quench and vibrations of the glass with PET-MAD, on its energy's gradient, 6 runs (114 atoms): 4,438 to 4,756 s each on 4 vCPUs (AMD EPYC).", "r²SCAN relaxation of the glass in our DFT code, 6 runs (114 atoms): 216 to 550 s each on 16 vCPUs (AMD EPYC, Intel Xeon).", "levels of the glass in our DFT code, once with HSE06 and twice with dielectric-dependent PBE0, 6 runs (114 atoms): 362 to 529 s each on 16 vCPUs (AMD EPYC, Intel Xeon)."]}